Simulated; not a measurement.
{"formula": "Cu2CdSnTe3S", "space_group": "Cm", "property": "point defect", "of": {"defect": "Cd vacancy"}, "method": {"name": "HSE06 supercell at one k-point, with the atoms held where r²SCAN+rVV10 left them after a search in PBEsol, and corrected for its size", "program": "VASP 6.6.1, with our DFT code for the band gap and the permittivities, our DFT code for the step to the valence-band top, and pydefect 0.10.1 for the correction", "known_error": "This sort of defect wasn't checked systematically, but donors' levels deeper than 0.1 eV were 0.3 eV from measured ones on average, and anion vacancies' 0.5 eV. Any check of this hybrid's levels against measurement, here or in the notes, used r²SCAN's step from the supercell's highest filled level to the valence-band top. None was repeated with the hybrid's own step, which is used here. That step is calculated in our DFT code, and is taken to be the same in VASP."}, "notes": ["At a charge of 0 or above, the vacancy's holes can bond the anions around it in many ways. So further starting structures brought those anions together, or moved one towards the empty site. The most promising new structures, if any, were also relaxed in r²SCAN+rVV10, and count where it finds them clearly lower. A still lower one isn't ruled out.", "The remaining notes are on the crystal's structure and ground state.", "The ground state's two gaps alone don't show whether spin–orbit coupling has inverted the bands.", "r²SCAN+rVV10 puts Cu's and Ag's filled d levels too high, so such a compound's gap is typically 0.6 to 1.1 eV too narrow, and can close."], "caution": "Some of these results are doubtful; see the notes after them.", "structure": {"cell": {"a": 8.544, "b": 8.569, "c": 7.3, "beta": 125.2}, "sites": [["Cu", "4b", 0, 0.2241, 0], ["Cd", "2a", 0.4687, 0, 0.4588], ["Sn", "2a", 0.0053, 0, 0.4693], ["Te", "2a", 0.6062, 0, 0.1873], ["Te", "4b", 0.1336, 0.25, 0.763], ["S", "2a", 0.101, 0, 0.2046]], "relaxed_in": "r²SCAN+rVV10", "starting_structure": "a calculated one from the Open Quantum Materials Database"}, "values": {"host_band_gap_eV": 0.73, "stable_charges": [0, -1, -2], "further_charges_may_be_stable": true, "transition_levels": [{"charges": "0/-1", "above_valence_band_eV": null, "below_conduction_band_eV": null}, {"charges": "-1/-2", "above_valence_band_eV": null, "below_conduction_band_eV": null}]}, "ground_state": {"method": "r²SCAN+rVV10", "program": "our DFT code", "energy_above_hull_meV_per_atom": 32, "magnetic_order": "none"}, "notes_on_the_results": {"notes": ["Charges from +2 to −2 were calculated, in a supercell of 48 atoms whose images lie 11.3 Å apart. There, at one mean-value k-point, away from Γ, VASP relaxed 22 defect structures with PBEsol, and then, with r²SCAN+rVV10, the best at each charge that the defect held. A relaxation stops, often at its first step in the second functional, once it is predicted to gain under 4 meV more in the first or 8 meV in the second, and that gain is counted. One that runs out of steps may have up to 50 meV left. The size correction (after Kumagai and Oba) uses a static permittivity of 12.5 to 14.3 by axis, from our DFT code's perturbation theory with r²SCAN. That functional gives this crystal a direct gap of only 0.22 eV, so the permittivity is a rough one, from a coarse k-mesh that avoids the points of high symmetry.", "VASP then ran HSE06 on three of the defect's structures and on the perfect cell, with the atoms held. Those are the states that were stable in r²SCAN or might become so, and the hybrid hasn't tested any other charge. The valence-band top is the perfect cell's highest level, moved by HSE06's own step from its k-point to the true top, and the gap of 0.7 eV is HSE06's by our DFT code. These values leave out spin–orbit coupling, which narrows the ground state's gap by 0.08 eV. The step from the perfect cell's highest filled level to the valence-band top is 0.26 eV, by two HSE06 runs in our DFT code on r²SCAN+rVV10's structures: the perfect supercell at its one k-point, and the crystal's own cell on a k-mesh. Having only one k-point shifts that level, usually downwards through the exact exchange, and counting the step from it cancels that error.", "A carrier is widely spread in the hybrid. In so small a cell its exchange with itself and the size correction then make its level too deep, so that isn't settled. In our tests such acceptors came out 0.15 to 0.35 eV deeper than measured.", "As the Fermi level rises through the gap, the defect's charge goes from 0 to −1, then −2. (0/−1) isn't settled: at a charge of 0, a further hole may well be held like the one before it, but this method can't show by how much. (−1/−2) isn't settled, and came out 0.26 eV above the valence-band top and 0.47 eV below the conduction-band bottom. It isn't known whether the defect can turn positive.", "Counting from the valence-band top, the study from r²SCAN+rVV10's energies, in the same gap, has (0/−1) shallow, about 0.033 eV from the valence-band top by a hydrogen-like model; (−1/−2) shallow, about 0.13 eV from the valence-band top by a hydrogen-like model.", "At a charge of −2, its nearest S (at first 2.57 Å away) moves about 0.1 Å inwards, and its 3 nearest Te (at first 2.82 Å away) move about 0.25 Å inwards. At a charge of −1, with one unpaired electron, its nearest S (at first 2.57 Å away) moves about 0.1 Å inwards, and its 3 nearest Te (at first 2.82 Å away) move about 0.25 Å inwards.", "At a charge of −1 a carrier has a wide orbital, which in so small a cell gains up to 0.10 eV too much by exchange with itself, so it may be bound that much less.", "These further numbers aren't settled. By HSE06's own states, at 0, −1 and −2, (0/−1) lies 0.66 eV inside the valence band. The energy of so spread a hole depends on the cell. At its one k-point, the perfect crystal's highest filled level lies 0.26 eV below the valence-band top, and the hole gains up to 0.10 eV by exchange with itself.", "Separate calculations, on this crystal or similar ones, suggest that, at a charge of 0, −1 or −2, the vacancy may have a lower structure than this search found, in which an atom of another element has left its own site for the empty one. So a level may be off by some tenths of an eV. The values and notes are for the structures that were found, which may persist behind a barrier that wasn't calculated."]}, "run_times": {"this_property": ["Our DFT code, r²SCAN single point, 2 runs (8 atoms): 8 s (45 k-points) and 16 s (180 k-points) on 4 vCPUs (AMD EPYC).", "Our DFT code, r²SCAN single point with band energies (8 atoms, 5×5×5 k-mesh, bands at 172 k-points): 20 s on 16 vCPUs (AMD EPYC).", "Our DFT code, r²SCAN single point with band energies, 2 runs (8 atoms, 5×5×5 k-mesh): 13 s (bands at 10 k-points) and 15 s (bands at 15 k-points) on 4 vCPUs (AMD EPYC).", "Our DFT code, HSE06 single point with band energies, 2 runs (8 atoms, 75 k-points): 96 s (bands at 5 k-points) and 2.2 min (bands at 3 k-points) on 16 vCPUs.", "Our DFT code, HSE06 single point (8 atoms, 75 k-points): 1.9 min on 16 vCPUs (Intel Xeon).", "Our DFT code, r²SCAN single point with band energies (8 atoms, 100 k-points, bands at 4 k-points): 23 s on 4 vCPUs (Intel Xeon 6975P-C).", "Our DFT code, r²SCAN DFPT permittivity and Born charges with their ground state (8 atoms, 45 k-points): 7.6 min on 4 vCPUs (AMD EPYC 9R45).", "Our DFT code, r²SCAN DFPT Γ-point phonons with their ground state (8 atoms, 45 k-points): 41 min on 4 vCPUs (Intel Xeon 6975P-C).", "pydefect, finite-size charge corrections, 16 runs: 2 to 3 s each on 4 vCPUs, summing to 38 s.", "Our DFT code, HSE06 single point of the perfect supercell for the step to the valence-band top (48 atoms, 1 k-point): 51 s on 16 vCPUs (Intel Xeon).", "Our DFT code, HSE06 single point with band edges for the step to the valence-band top (8 atoms, 125 k-points): 2.0 min on 16 vCPUs (Intel Xeon).", "Its runs, timed or not, include those on the perfect crystal, and the semilocal search for the defect's structures."]}}